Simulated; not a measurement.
{"formula": "V2Pd4Au3", "space_group": "C2/m", "property": "Bader charges", "method": {"name": "r²SCAN, with Bader's analysis of the density", "program": "our DFT code", "known_error": "In our tests on over 100 crystals, our DFT code's and VASP's mean charges of an element differed by 0.01 e in the median, and by about 0.3 e at most, in perchlorates, where our DFT code's match a calculation with all the electrons."}, "notes": ["Sites are numbered by element in the order of the structure's list, and are given only where an element's atoms differ by 0.05 e or more.", "A Bader charge is not an oxidation state: in a salt it's usually smaller, and in an alloy it also counts how the atoms share the space.", "Our own script averages the atoms' charges, and gives any maximum of the density on a bond between two like atoms of a non-metal or metalloid to those atoms.", "Electrons between the atoms, as in an electride, count as an atom's unless the density has a maximum there.", "The values leave out spin–orbit coupling.", "The remaining notes are on the crystal's structure and ground state.", "r²SCAN can give a metal moments that are too large, or that the real one lacks, and can choose the wrong order."], "caution": "The crystal's structure or ground state is in some doubt; see the notes after the results.", "values": {"mean_charges_e": {"V": 1.16, "Pd": -0.29, "Au": -0.39}, "charges_of_unlike_sites_e": {"Au1": -0.56, "Au2": -0.31}, "mean_basin_volumes_Å3": {"V": 10.7, "Pd": 16.1, "Au": 18.1}}, "structure": {"cell": {"a": 9.196, "b": 2.817, "c": 11.633, "beta": 111.26}, "sites": [["V", "4i", 0.4481, 0, 0.7797], ["Pd", "4i", 0.2185, 0, 0.8864], ["Pd", "4i", 0.324, 0, 0.3246], ["Au", "2a", 0, 0, 0], ["Au", "4i", 0.1067, 0, 0.4396]], "relaxed_in": "r²SCAN", "starting_structure": "a calculated one from the Alexandria database"}, "ground_state": {"method": "r²SCAN", "program": "our DFT code", "energy_above_hull_meV_per_atom": 41, "magnetic_order": "antiferromagnetic"}, "notes_on_the_results": {"notes": ["The remaining notes are on the crystal's structure and ground state.", "In its magnetic order, a distortion strains the crystal by up to 0.4%, which is averaged out in the structure that is given."]}, "run_times": {"this_property": ["Our DFT code, r²SCAN single point with Bader charges (18 atoms, 352 k-points, spin-polarised): 5.3 min on 16 vCPUs (Intel Xeon)."]}}